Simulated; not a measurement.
{"formula": "FeH3C4PO4", "space_group": "Cc", "property": "magnetic ground state among collinear orders", "method": {"name": "r²SCAN+rVV10", "program": "dft", "known_error": "On insulators without a U in our tests, it told rightly whether a magnet has a net moment or is an antiferromagnet in 124 of 135, missed measured ordered moments by 0.4 μB on average, and gave an order to 9 of 22 that really have none. Its competing phases and elements may have used any of our builds. Put on one zero, their energies agreed within 0.13 meV per atom in nine of ten, but about one magnetic run in fifty ended in another state."}, "notes": ["In a crystal of molecules, the gap in r²SCAN+rVV10 was typically 35 to 45% narrower than by G₀W₀ in our tests."], "structure": {"cell": {"a": 11.562, "b": 6.78, "c": 9.061, "beta": 106.83}, "sites": [["Fe", "4a", 0, 0.1693, 0], ["H", "4a", 0.1412, 0.1979, 0.7535], ["H", "4a", 0.2504, 0.3089, 0.972], ["H", "4a", 0.2303, -0.0044, 0.9341], ["C", "4a", 0.0892, 0.298, 0.1635], ["C", "4a", 0.3756, 0.3326, 0.5754], ["C", "4a", 0.4219, 0.1897, 0.3376], ["C", "4a", 0.4955, 0.4092, 0.983], ["P", "4a", 0.1601, 0.1682, 0.9119], ["O", "4a", 0.1468, 0.3836, 0.2692], ["O", "4a", 0.2943, 0.3355, 0.6241], ["O", "4a", 0.3695, 0.0983, 0.2321], ["O", "4a", 0.4913, 0.2397, 0.9733]], "relaxed_in": "r²SCAN+rVV10", "starting_structure": "a measured one from the Crystallography Open Database"}, "values": {"magnetic_order": "none", "kind_of_order_is_decided_in_this_method": true, "net_moment_μB_per_formula_unit": 0.0}, "ground_state": {"method": "r²SCAN+rVV10", "program": "dft", "energy_above_hull_meV_per_atom": 545}, "notes_on_the_results": {"notes": ["Its volume ends 7% smaller than in the measured structure from which it began. The calculation leaves out thermal and zero-point expansion.", "No moments survive from a start with parallel spins."]}}